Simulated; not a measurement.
{"formula": "C10H10Br2CdN2S2", "space_group": "Fdd2", "property": "relaxed structure and formation energy", "method": {"name": "r²SCAN+rVV10", "program": "dft", "known_error": "On molecular and organic crystals with hydrogen in our tests, none with a Hubbard U, it put 14 formation energies 0.1 eV per atom below their measured enthalpies, and made volumes 5% too small, on average. Its competing phases and elements may have used any of our builds. Put on one zero, their energies agreed within 0.13 meV per atom in nine of ten, but about one magnetic run in fifty ended in another state."}, "notes": ["The hull is built from a list of measured and predicted phases of these elements, in the same method. Most of those were relaxed by a learned potential and then loosely by DFT, which in a few left the potential's cell as it was.", "The formation energy leaves out zero-point energy, which matters with so much hydrogen, and in our tests those of compounds rich in N–H bonds lay 0.06 to 0.19 eV per atom below their measured enthalpies.", "The cohesive energy is relative to free atoms, and not to free molecules.", "An organic compound can lie far above the hull and still keep, since its bonds change only over high barriers.", "The groups are judged by their atoms' distances, and leave out bonds to metals.", "A label such as H1 counts that element's sites, in the structure's order.", "Our list of phases has no other structure of this formula, so none was compared.", "In a crystal of molecules, the gap in r²SCAN+rVV10 was typically 35 to 45% narrower than by G₀W₀ in our tests."], "structure": {"cell": {"a": 12.939, "b": 28.383, "c": 7.822}, "sites": [["N", "16b", 0.0526, 0.14, 0], ["H", "16b", -0.0003, 0.1614, 0.0599], ["H", "16b", -0.0195, 0.4006, 0.0223], ["H", "16b", -0.0055, 0.3124, 0.0442], ["H", "16b", 0.1107, 0.0264, 0.948], ["H", "16b", 0.1297, 0.199, 0.9143], ["Cd", "8a", 0, 0, 0.2686], ["C", "16b", 0.0405, 0.0926, 0.0148], ["C", "16b", 0.044, 0.384, 0.0892], ["C", "16b", 0.0521, 0.3349, 0.1023], ["C", "16b", 0.1168, 0.0644, 0.9389], ["C", "16b", 0.1313, 0.1608, 0.9161], ["S", "16b", 0.068, 0.4275, 0.6181], ["Br", "16b", 0.0879, 0.2762, 0.6956]], "relaxed_in": "r²SCAN+rVV10", "before_relaxation": {"source": "a measured one from the Crystallography Open Database", "space_group": "Fdd2", "cell": {"a": 13.05, "b": 28.521, "c": 8.065}, "sites": [["N", "16b", 0.0466, 0.1392, 0], ["H", "16b", 0.0012, 0.1561, 0.0492], ["H", "16b", 0.002, 0.4012, 0.0344], ["H", "16b", 0.0105, 0.3199, 0.0438], ["H", "16b", 0.112, 0.0337, 0.937], ["H", "16b", 0.1241, 0.194, 0.9149], ["Cd", "8a", 0, 0, 0.2629], ["C", "16b", 0.0373, 0.092, 0.0099], ["C", "16b", 0.0548, 0.3863, 0.091], ["C", "16b", 0.0599, 0.3378, 0.0975], ["C", "16b", 0.1135, 0.0663, 0.9316], ["C", "16b", 0.1223, 0.1614, 0.9181], ["S", "16b", 0.0693, 0.43, 0.6096], ["Br", "16b", 0.0924, 0.2756, 0.6861]]}}, "values": {"formation_energy_eV_per_atom": -0.15, "energy_above_hull_meV_per_atom": 198, "cohesive_energy_eV_per_atom": 4.61, "band_gap_eV": 2.83, "gap_is_direct": false, "least_direct_gap_eV": 2.87, "density_g_per_cm3": 2.29, "volume_Å3_per_atom": 13.3, "magnetic_order": "none", "covalent_groups_of_non_metals_per_formula_unit": {"C5H5NS": 2}, "dimensions_of_bonding": 0, "is_polar": true, "nearest_neighbours_Å": {"N–H": 1.03, "H–C": 1.08, "N–C": 1.35, "C–S": 1.72, "H–Br": 2.36, "Cd–S": 2.53}, "neighbours": {"N": "1 H at 1.03 Å and 2 C at 1.35 and 1.36 Å (C–N–C 124°)", "H1": "1 N at 1.03 Å, facing 1 Br at 2.36 Å (N–H···Br 166°)", "H2, H3, H4 and H5": "1 C at 1.08 Å", "Cd": "2 S at 2.53 Å and 2 Br at 2.62 Å [CdS₂Br₂ tetrahedron, angles 101 to 124°]", "C1": "1 N at 1.36 Å, 1 C at 1.40 Å (N–C–C 117°) and 1 S at 1.72 Å", "C2, C3 and C4": "1 H at 1.08 Å and 2 C at 1.37 to 1.40 Å (C–C–C 118 to 121°)", "C5": "1 H at 1.08 Å, 1 N at 1.35 Å and 1 C at 1.37 Å (N–C–C 120°)", "S": "1 C at 1.72 Å and 1 Cd at 2.53 Å (C–S–Cd 102°)", "Br": "1 H at 2.36 Å (bonded to another atom) and 1 Cd at 2.62 Å"}, "lowest_mixture_of_other_formulas": [{"formula": "NH4Br", "space_group": "P-43m", "share_of_atoms": 0.444, "formation_energy_eV_per_atom": -0.6, "structure_is_from": "the Materials Project"}, {"formula": "C", "share_of_atoms": 0.352}, {"formula": "CH4", "space_group": "I-43m", "share_of_atoms": 0.093, "formation_energy_eV_per_atom": -0.258, "structure_is_from": "the Materials Project"}, {"formula": "CdS", "space_group": "P6_3mc", "share_of_atoms": 0.074, "formation_energy_eV_per_atom": -0.786, "structure_is_from": "the Materials Project"}, {"formula": "S", "share_of_atoms": 0.037}], "energy_above_that_mixture_meV_per_atom": 198}, "measured": ["Measured at an unlisted temperature: a = 13.050 Å, b = 28.521 Å and c = 8.065 Å (Acta Crystallographica E, 2004; COD 2204698). The relaxed volume is 4.3% smaller. In the measured cell, the relaxed fractional coordinates put every atom but H within 0.17 Å of its measured place, and every H within 0.31 Å. A measured place of H is often rough, above all where it was found with X-rays, which hardly see H and put it too near the atom that it is bonded to."], "notes_on_the_results": {"notes": ["DFT reaches this structure both by itself and after a learned potential has taken the relaxation's first steps. No distortion of lower symmetry was looked for, except any that an order of spins or orbitals brings, so the crystal may be unstable against one.", "The strongest bonds, judged by their lengths, form separate CdC₁₀N₂H₁₀S₂Br₂ groups, and the shortest contact between those is H–Br at 2.36 Å. Between atoms other than H it is N–Br at 3.36 Å.", "The formation energy is relative to N₂ molecules, H₂ molecules, hcp Cd, graphite, orthorhombic S₈ and solid Br₂.", "No moments survive from a start with parallel spins.", "The band gap is indirect, from the zone-boundary point k = (0.5, 0.5, 0.5) to Γ. The least direct gap lies at Γ. Here k is in the reciprocal axes of the conventional cell."]}, "run_times": {"relaxation_and_ground_state": ["The learned potential PET-MAD, first guess at the structure, which DFT may not use (54 atoms): 18 s on 4 vCPUs (AMD EPYC).", "r²SCAN+rVV10 single point, 2 runs (54 atoms, 15 k-points, spin-polarised): 18 to 20 s each on 16 vCPUs (AMD EPYC).", "r²SCAN+rVV10 relaxation, 4 runs (54 atoms): from 20 s (15 k-points, 6 steps) to 31 s (15 k-points, 11 steps) on 16 vCPUs, summing to 1.7 min.", "r²SCAN+rVV10 single point with band energies, 3 runs (54 atoms, 15 k-points): from 15 s (bands at 15 k-points) to 24 s (bands at 22 k-points) on 16 vCPUs (AMD EPYC), summing to 63 s.", "Together these used 56 vCPU-minutes."]}}